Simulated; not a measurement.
{"formula": "Na2Yb2B2TeO10", "space_group": "P2_1/c", "property": "altermagnetism and spin splitting", "method": {"name": "r²SCAN", "program": "dft", "known_error": "Its classing of a given order agreed with a second analysis for all 137 antiferromagnets in our tests, so it is as sure as the calculated order and structure."}, "notes": ["In the calculated order, spins are opposed in all of the Yb–Yb pairs at 3.61 Å and in none at 3.72 Å. The real crystal's pattern can be another.", "The values leave out spin–orbit coupling.", "The remaining notes are on the crystal's structure and ground state.", "r²SCAN binds trivalent Yb too weakly, by about 0.6 eV for each Yb atom beyond its usual error, and divalent YbCl₂ by 0.4, in our tests against measurement. It also puts Yb's filled 4f levels too high, which narrows the gap of a compound of divalent Yb or closes it.", "Beside the open 4f shell of trivalent Ce, Eu or Yb, the gap in r²SCAN usually opens at the 4f levels, and was 4 to 8 times too narrow in our tests on five oxides.", "With spin–orbit coupling a gap in r²SCAN is usually too narrow, so it needn't be nearer the real one than the gap without.", "r²SCAN can choose the wrong magnetic order, or give one to a crystal that really has none."], "caution": "The crystal's structure or ground state is in some doubt; see the notes after the results.", "values": {"is_altermagnet": false, "largest_spin_moment_within_a_sphere_μB": 0.94, "best_other_order_less_best_altermagnet_meV_per_magnetic_atom": -1.0}, "structure": {"cell": {"a": 6.252, "b": 9.85, "c": 6.671, "beta": 103.67}, "sites": [["Na", "4e", 0.4164, 0.1108, 0.8317], ["Yb", "4e", 0.1252, 0.6662, 0.0236], ["B", "4e", 0.3386, 0.1001, 0.372], ["Te", "2a", 0, 0, 0], ["O", "4e", 0.006, 0.1512, 0.8214], ["O", "4e", 0.1628, 0.6166, 0.3637], ["O", "4e", 0.1982, 0.0612, 0.4906], ["O", "4e", 0.2922, 0.0623, 0.1619], ["O", "4e", 0.4777, 0.6725, 0.0527]], "relaxed_in": "r²SCAN", "starting_structure": "a measured one from the Crystallography Open Database"}, "ground_state": {"method": "r²SCAN", "program": "dft", "energy_above_hull_meV_per_atom": 0, "magnetic_order": "antiferromagnetic"}, "notes_on_the_results": {"notes": ["It isn't an altermagnet, since an inversion takes one spin's atoms to the other's, which makes the two spins' bands the same at every k-point. Of the orders that were searched, the best altermagnet lies 1 meV per Yb higher. That compares the best order of each sort on the structure and k-points of the search's rougher runs, and so leaves out what each gains by relaxing.", "The remaining notes are on the crystal's structure and ground state.", "The ground state's band edges weren't searched for again with spin–orbit coupling, so its gap with that may be too wide."]}}